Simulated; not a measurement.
{"formula": "Cu2CdGeS4", "space_group": "I-42m", "property": "elastic stiffness", "method": {"name": "r²SCAN, from the stresses under strains of about 1% with the atoms relaxed, at 0 K", "program": "dft", "known_error": "In our tests of r²SCAN on semiconductors and insulators without moments, the bulk modulus was typically 6% from the measured one (167 crystals), and the shear modulus 4%, mostly too high (57)."}, "notes": ["The constants are the independent ones, in Voigt's notation, with x along a and y in the plane of a and b.", "The first three moduli are a polycrystal's, as Hill's means of Reuss's and Voigt's bounds, and they give the sound speeds and the Debye temperature. The hydrostatic bulk modulus is a single crystal's, in the limit of zero pressure. The minimum conductivity is Cahill's estimate of what vibrations alone would carry in the same solid fully disordered, at high temperature, and isn't the crystal's.", "An elastically stable crystal can still have unstable vibrations.", "The remaining notes are on the crystal's structure and ground state.", "r²SCAN puts Cu's and Ag's filled d levels too high, so such a compound's gap is typically 0.6 to 1.1 eV too narrow, and can close."], "structure": {"cell": {"a": 5.495, "c": 10.474}, "sites": [["Cu", "4d", 0, 0.5, 0.25], ["Cd", "2a", 0, 0, 0], ["Ge", "2b", 0, 0, 0.5], ["S", "8i", 0.2267, 0.2267, 0.3663]], "relaxed_in": "r²SCAN", "starting_structure": "a calculated one from the Alexandria database"}, "values": {"bulk_modulus_GPa": 77.4, "shear_modulus_GPa": 29.8, "young_modulus_GPa": 79.2, "poisson_ratio": 0.33, "elastically_stable": true, "elastic_constants_GPa": {"C11": 105, "C12": 68.9, "C13": 64.0, "C33": 95.6, "C44": 40.5, "C66": 44.4}, "density_g_per_cm3": 4.62, "hydrostatic_bulk_modulus_GPa": 77.2, "bulk_modulus_bounds_GPa": [77.2, 77.6], "shear_modulus_bounds_GPa": [27.3, 32.3], "universal_anisotropy_index": 0.92, "bulk_over_shear_modulus": 2.6, "young_moduli_along_x_y_z_GPa": [50.8, 50.8, 48.4], "linear_compressibilities_along_x_y_z_per_TPa": [3.76, 3.76, 5.42], "longitudinal_sound_speed_km_per_s": 5.03, "transverse_sound_speed_km_per_s": 2.54, "mean_sound_speed_km_per_s": 2.85, "debye_temperature_K": 313, "minimum_lattice_thermal_conductivity_W_per_m_K": 0.77}, "measured": ["Measured on Cu2CdGeS4 (orthorhombic, Pmn21): density 4.6 g/cm³ (calculated from X-ray cell).", "Measured on Cu2CdGeS4 (orthorhombic, Pmn21): density 4.6067 g/cm³ (from X-ray cell).", "Measured on Cu2CdGeS4 (orthorhombic, Pmn21): density 4.6 g/cm³ (from X-ray cell)."], "ground_state": {"method": "r²SCAN", "program": "dft", "energy_above_hull_meV_per_atom": 0, "magnetic_order": "none"}, "run_times": {"this_property": ["r²SCAN relaxation in a fixed cell for the elastic constants, 5 runs (8 atoms, 392 k-points): from 7 s (2 steps) to 23 s (4 steps) on 16 vCPUs (AMD EPYC), summing to 89 s."]}}